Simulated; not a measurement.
{"material": "amorphous Co₇₉Ta₁₁Fe₁₀", "nominal_atomic_percent": {"Co": 79.0, "Fe": 10.0, "Ta": 11.0}, "how_its_cells_were_made": "The learned potential PET-OMat-S 1.0 cooled 4 melts of about 100 atoms (starting temperature 1700 to 2100 K) at 14 to 150 K/ps, with its pressure corrected to DFT's, to 45% of their starting temperature, and then to 300 K in a few ps. VASP, in r²SCAN at one k-point, with collinear spin from a ferromagnetic start, then relaxed each glass's atoms and volume at 0 K. So fast a quench leaves more disorder than a real glass has, and the composition may really crystallise or unmix.", "cell": "Number 4 of 4. One cell's values scatter about the glass's.", "atoms_in_the_cell": {"Co": 79, "Fe": 10, "Ta": 11}, "structure": {"method": "A learned potential's quench, relaxed in r²SCAN by VASP.", "cubic_cell_side_angstrom": 10.567, "positions_angstrom": {"Co": [[3.04, 7.4, 8.07], [4.53, 4.33, 7.02], [3.74, 7.55, 2.23], [5.81, 4.82, 0.26], [7.4, 10.25, 2.43], [5.25, 6.42, 7.11], [7.89, 1.84, 1.54], [5.81, 0.78, 0.76], [9.7, 4.61, 4.68], [7.37, 6.07, 1.46], [2.49, 3.86, 5.32], [2.43, 3.63, 9.85], [3.67, 10.02, 4.22], [7.37, 7.39, 7.67], [3.02, 5.75, 3.72], [0.73, 6.92, 7.29], [9.78, 6.3, 0.16], [1.29, 6.8, 1.82], [10.27, 6.7, 3.55], [7.49, 9.53, 6.51], [6.52, 7.83, 2.88], [8.42, 4.34, 0.1], [0.91, 1.88, 10.34], [0.25, 8.3, 5.33], [1.18, 4.43, 3.16], [4.68, 2.86, 0.99], [7.51, 5.05, 6.44], [9.19, 6.68, 5.95], [1.32, 10.33, 4.25], [8.88, 8.57, 9.63], [2.29, 1.22, 5.95], [0.01, 4.2, 9.25], [3.16, 6.5, 5.96], [1.05, 8.75, 8.66], [6.47, 5.08, 8.6], [2.26, 2.8, 1.64], [6.61, 3.75, 2.21], [5.25, 7.09, 0.63], [5.27, 5.72, 2.63], [8.47, 3.01, 3.49], [9.24, 2.14, 9.97], [0.16, 8.94, 2.78], [2.35, 9.31, 1.97], [9.28, 6.1, 8.43], [4.46, 2.64, 5.42], [1.03, 5.88, 5.23], [2.82, 1.82, 3.76], [4.91, 8.64, 6.58], [9.44, 4.98, 2.22], [10.17, 2.6, 1.8], [8.83, 2.85, 6.14], [6.83, 2.7, 10.02], [9.5, 8.56, 7.4], [6.33, 2.77, 7.28], [3.37, 2.33, 7.65], [4.06, 5.66, 9.29], [4.45, 9.61, 0.05], [6.72, 7.41, 5.43], [4.7, 3.42, 9.22], [2.07, 7.9, 3.98], [7.68, 0.33, 10.04], [0.41, 8.37, 0.3], [5.17, 5.31, 4.95], [6.07, 9.6, 4.51], [4.57, 7.68, 4.39], [5.02, 9.51, 2.33], [5.19, 7.79, 9.04], [4.11, 3.7, 3.26], [5.45, 1.1, 8.92], [10.29, 4.59, 6.88], [0.67, 4.43, 0.82], [3.68, 9.8, 8.47], [7.44, 6.78, 9.91], [10.07, 0.05, 8.93], [1.76, 0.59, 8.15], [3.39, 1.42, 9.96], [1.41, 6.19, 9.72], [9.58, 0.64, 3.32], [6.56, 3.4, 4.9]], "Fe": [[1.85, 10.25, 10.42], [3.56, 0.74, 1.68], [6.81, 8.89, 0.57], [0.1, 2.32, 7.77], [8.87, 7.81, 1.77], [8.41, 3.64, 8.3], [6.46, 9.59, 8.56], [7.99, 1.07, 7.81], [2.91, 7.82, 10.44], [1.15, 0.82, 2.19]], "Ta": [[5.54, 1.45, 3.31], [7.63, 5.72, 3.91], [0.35, 2.37, 4.54], [3.23, 5.2, 1.1], [2.1, 4.79, 7.66], [9.64, 10.49, 0.92], [10.18, 0.11, 6.22], [5.11, 0.5, 6.44], [8.63, 8.8, 4.26], [2.37, 9.18, 6.33], [7.74, 1.0, 4.95]]}}, "density": {"method": "The volume that VASP's r²SCAN gave after the learned potential's quench.", "known_error": "Against 31 measured amorphous metals it was 3% high on average, and its root-mean-square error in a change was 9%.", "g_per_cm3": 10.1}}